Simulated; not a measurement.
{"formula": "Sc2CoAl8", "space_group": "P4/mmm", "property": "relaxed structure and formation energy", "method": {"name": "r²SCAN", "program": "dft", "known_error": "On alloys and other crystals with few anions or none in our tests, it missed measured formation enthalpies by 0.05 eV per atom and volumes by 1.5% on average. Its competing phases and elements may have used one too. Put on one zero, their energies agreed within 0.13 meV per atom in nine of ten, but about one magnetic run in fifty ended in another state."}, "notes": ["A learned potential took the relaxation's first steps, and DFT finished it. No distortion of lower symmetry was looked for, except any that an order of spins or orbitals brings, so the crystal may be unstable against one.", "The hull is built from a list of measured and predicted phases of these elements, in the same method. Most of those were relaxed by a learned potential and then loosely by DFT, which in a few left the potential's cell as it was.", "In our tests the cohesive energies of 22 transition metals missed by 0.4 eV per atom on average, and a compound carries its elements' errors in proportion.", "The states at the Fermi level are averaged over about 0.1 eV.", "A label such as Al1 counts that element's sites, in the structure's order.", "Our list of phases has no other structure of this formula, so none was compared.", "r²SCAN puts the magnetic metals Cr, Fe and Co too low in energy beside many of their compounds, so one that has been made can seem unstable, most of all where that element is among its competing phases. In our tests, the formation energies of CoSb, Co₂P, Zr₂Co, HfCo₂, FeGe, FeSi and Cr₃Si lay about 0.1 to 0.2 eV per atom above measured ones, but those of Pt's alloys with Cr or Fe (CrPt₃, FePt, FePt₃ and Fe₃Pt) lay about as far below."], "values": {"formation_energy_eV_per_atom": -0.479, "energy_above_hull_meV_per_atom": 0, "cohesive_energy_eV_per_atom": 4.25, "band_gap_eV": 0.0, "states_at_fermi_level_per_eV_per_atom": 0.32, "unenhanced_sommerfeld_coefficient_mJ_per_K2_per_mol_of_atoms": 0.75, "density_g_per_cm3": 3.37, "volume_Å3_per_atom": 16.36, "magnetic_order": "none", "dimensions_of_bonding": 3, "is_polar": false, "nearest_neighbours_Å": {"Co–Al": 2.42, "Al–Al": 2.59, "Sc–Al": 2.88}, "neighbours": {"Sc": "12 Al (4 at 2.88, 4 at 2.89 and 4 at 2.90 Å)", "Co": "8 Al at 2.42 Å [cube]", "Al1": "8 Al (4 at 2.89 and 4 at 2.90 Å) and 4 Sc at 2.90 Å [cuboctahedron]", "Al2": "8 Al (4 at 2.87 and 4 at 2.90 Å) and 4 Sc at 2.89 Å [cuboctahedron]", "Al3": "2 Co at 2.42 Å, 7 Al (1 at 2.59, 2 at 2.87 and 4 at 2.89 Å) and 2 Sc at 2.88 Å"}, "shortest_distances_of_other_pairs_Å": {"Sc–Co": 3.32}, "lowest_mixture_of_other_formulas": [{"formula": "ScCoAl5", "space_group": "P4/mmm", "share_of_atoms": 0.636, "formation_energy_eV_per_atom": -0.477, "structure_is_by_analogy": true}, {"formula": "ScAl3", "space_group": "Pm-3m", "share_of_atoms": 0.364, "formation_energy_eV_per_atom": -0.481, "structure_is_from": "the Materials Project"}], "energy_above_that_mixture_meV_per_atom": 0}, "structure": {"cell": {"a": 4.094, "c": 10.736}, "sites": [["Sc", "2g", 0, 0, 0.3089], ["Co", "1a", 0, 0, 0], ["Al", "2e", 0, 0.5, 0.5], ["Al", "2h", 0.5, 0.5, 0.3081], ["Al", "4i", 0, 0.5, 0.1205]], "relaxed_in": "r²SCAN", "before_relaxation": {"source": "a calculated one from the Alexandria database", "space_group": "P4/mmm", "cell": {"a": 4.117, "c": 10.776}, "sites": [["Sc", "2g", 0, 0, 0.3094], ["Co", "1a", 0, 0, 0], ["Al", "2e", 0, 0.5, 0.5], ["Al", "2h", 0.5, 0.5, 0.3085], ["Al", "4i", 0, 0.5, 0.1207]]}}, "notes_on_the_results": {"notes": ["The formation energy is relative to hcp Sc (ferromagnetic in r²SCAN, unlike the real metal; the moments lower it by about 40 meV per atom), ferromagnetic fcc Co (lower in r²SCAN than its usual form) and fcc Al.", "The relaxed crystal is itself among the listed phases, one from Alexandria.", "No lower state came from starting with parallel or opposed spins."]}, "run_times": {"relaxation_and_ground_state": ["The learned potential PET-OMat, first guess at the structure, which DFT may not use (11 atoms): 10 s on 4 vCPUs (AMD EPYC).", "r²SCAN single point, 10 runs: from 3 s (11 atoms, 200 k-points, light settings) to 39 s (22 atoms, 100 k-points, spin-polarised, light settings) on 4 vCPUs, summing to 2.2 min.", "r²SCAN relaxation, 2 runs (11 atoms): 8 s (486 k-points, 4 steps) and 11 s (200 k-points, 5 steps) on 4 vCPUs (AMD EPYC 9R45).", "r²SCAN single point with band energies (11 atoms, 256 k-points, bands at 126 k-points): 11 s on 4 vCPUs (Intel Xeon 6975P-C).", "Together these used 11 vCPU-minutes."]}}